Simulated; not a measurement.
{"formula": "Ta2Ni3S8", "space_group": "Pbam", "property": "lattice thermal conductivity", "of": {"temperature_K": 600}, "method": {"name": "the phonons' Boltzmann equation with three-phonon, four-phonon and isotope scattering, and wave-like tunnelling between branches, on forces from r²SCAN", "program": "The DFT code, phono3py 4.13 and FourPhonon 1.3, with our own scripts for the force constants", "known_error": "In our test of r²SCAN near 300 K on 44 crystals that are bonded in three dimensions, it lay typically 13% above single crystals' measured values and 50% above polycrystals', and one in ten was off by a factor of 2."}, "notes": ["The conductivity is a mean over directions, for the perfect lattice as it is at 0 K, whether or not that survives to this temperature.", "The force constants were fitted to the forces in 54 randomly displaced supercells, with Born charges found by perturbation theory with r²SCAN.", "The strongest bonds set the cubic forces' share, which says little of a loosely held atom.", "The carriers' medians are weighted by the heat that each mode carries, and that of the free path needn't be the product of the other two. These medians follow whichever modes still carry the heat, so more scattering can raise them.", "The carriers' speed along a direction is only its part that way, and the figures that name no direction are of the mean.", "Branches are counted from the lowest at each wavevector.", "The phonons' mesh has 225 wavevectors, and a listed mode's share of the heat is that of all its equivalent wavevectors together. The modes nearest Γ also stand for the longer waves that the mesh misses, so their shares, and those of the lowest frequencies, depend on the mesh.", "Tunnelling between branches is in the conductivity, and is left out of the shares of the heat and of the medians.", "The grains' walls are taken to scatter every phonon. The values by axis within one grain include tunnelling.", "An element's sites are numbered in the order in which the structure lists them.", "Wavevectors q are in the reciprocal axes of the conventional cell.", "The values leave out spin–orbit coupling."], "values": {"conductivity_W_per_m_K": 7.6, "conductivity_by_axis_W_per_m_K": {"a": 3.3, "b": 2.3, "c": 17}, "isotopically_pure_conductivity_W_per_m_K": 7.7, "conductivity_in_100_nm_grains_W_per_m_K": 5.0, "conductivity_by_axis_within_one_100_nm_grain_W_per_m_K": {"a": 1.6, "b": 1.2, "c": 12}, "frequency_below_which_heat_is_carried_in_100_nm_grains_cm-1": {"50%": 76, "90%": 163}, "percent_of_heat_by_the_lowest_three_branches_in_100_nm_grains": 32, "lattice_thermal_diffusivity_mm2_per_s": 3.6, "isochoric_heat_capacity_MJ_per_m3_K": 2.11, "heat_carriers": {"median_free_path_nm": 48, "median_speed_km_per_s": 2.4, "median_lifetime_ps": 16, "percent_of_heat_capacity_that_carries_half_the_heat": 1.8}, "heat_carriers_along_the_best_direction": {"median_speed_km_per_s": 2.4, "median_lifetime_ps": 11, "percent_of_heat_capacity_that_carries_half_the_heat": 1.9}, "heat_carriers_along_the_worst_direction": {"median_speed_km_per_s": 1.7, "median_lifetime_ps": 43, "percent_of_heat_capacity_that_carries_half_the_heat": 0.18}, "frequency_below_which_heat_is_carried_cm-1": {"50%": 57, "90%": 149}, "percent_of_heat_by_frequency_cm-1": {"0 to 20": 8, "20 to 40": 18, "40 to 60": 26, "60 to 80": 12, "80 to 100": 10, "100 to 120": 8, "120 to 140": 6, "140 to 160": 3, "160 to 180": 4, "over 180": 5}, "percent_of_heat_by_branch": {"1": 17, "2": 14, "3": 12, "4": 8, "5": 7, "6": 3, "7 to 78": 40}, "modes_that_carry_the_most_heat": [{"branch": 1, "at": "q = (1/5, 0, 0)", "equivalent_wavevectors": 2, "frequency_cm-1": 14, "speed_km_per_s": 2.1, "lifetime_ps": 330, "percent_of_heat": 2.7}, {"branch": 3, "at": "q = (1/5, 0, 1/15)", "equivalent_wavevectors": 4, "frequency_cm-1": 41, "speed_km_per_s": 4.5, "lifetime_ps": 39, "percent_of_heat": 2.5}, {"branch": 5, "at": "q = (1/5, 1/3, 1/15)", "equivalent_wavevectors": 8, "frequency_cm-1": 48, "speed_km_per_s": 3.4, "lifetime_ps": 33, "percent_of_heat": 2.4}, {"branch": 4, "at": "q = (0, 1/3, 1/15)", "equivalent_wavevectors": 4, "frequency_cm-1": 45, "speed_km_per_s": 3.9, "lifetime_ps": 40, "percent_of_heat": 2.2}, {"branch": 1, "at": "q = (1/5, 1/3, 1/15)", "equivalent_wavevectors": 8, "frequency_cm-1": 25, "speed_km_per_s": 2.2, "lifetime_ps": 54, "percent_of_heat": 1.7}, {"branch": 2, "at": "q = (0, 0, 1/15)", "equivalent_wavevectors": 2, "frequency_cm-1": 14, "speed_km_per_s": 2.3, "lifetime_ps": 170, "percent_of_heat": 1.7}, {"branch": 2, "at": "q = (1/5, 1/3, 0)", "equivalent_wavevectors": 4, "frequency_cm-1": 21, "speed_km_per_s": 2.3, "lifetime_ps": 71, "percent_of_heat": 1.3}, {"branch": 4, "at": "q = (2/5, 1/3, 1/15)", "equivalent_wavevectors": 8, "frequency_cm-1": 50, "speed_km_per_s": 3.0, "lifetime_ps": 31, "percent_of_heat": 1.3}], "heat_capacity_weighted_anharmonic_linewidth_percent_of_frequency": 1.5, "cubic_forces_at_classical_thermal_displacements_percent_of_harmonic": 21, "four_phonon_percent_of_heat_carrying_phonons_scattering": 7, "tunnelling_percent_of_conductivity": 2}, "structure": {"cell": {"a": 10.36, "b": 14.264, "c": 3.327}, "sites": [["Ni", "2a", 0, 0, 0], ["Ni", "4g", 0.1484, 0.2681, 0], ["Ta", "4h", 0.1888, 0.8742, 0.5], ["S", "4g", 0.015, 0.8455, 0], ["S", "4g", 0.2122, -0.0002, 0], ["S", "4h", 0.0788, 0.3604, 0.5], ["S", "4h", 0.2321, 0.7086, 0.5]], "relaxed_in": "r²SCAN", "starting_structure": "a measured one from the Crystallography Open Database"}, "ground_state": {"method": "r²SCAN", "program": "dft", "energy_above_hull_meV_per_atom": 0, "magnetic_order": "none"}, "notes_on_the_results": {"notes": ["The conductivity would be 9% higher without four-phonon scattering, and 7% lower in the relaxation-time approximation.", "Our own correction for the longest sound waves, which phono3py's mesh samples poorly, gives 9% of the conductivity.", "By the fitted force constants, the lowest optical mode at Γ is 33 cm⁻¹, moving the atoms mostly along c, with 51% of its kinetic energy on Ta, 33% on S and 16% on Ni (16% on Ni2); and the lowest mode of the waves that double the cell, at q = (0, 1/2, 0), is 22 cm⁻¹, moving the atoms mostly along c, with 48% of its kinetic energy on Ta, 33% on S and 20% on Ni (15% on Ni2). Under 40 cm⁻¹ the fit can be off by tens of cm⁻¹, and can hide a weak instability. A mode can be low because its atoms are heavy, so these shares needn't show which atom is held most loosely.", "A separate calculation of its harmonic spectrum, by frozen waves, found no imaginary mode at its own wavevectors.", "The remaining notes are on the crystal's structure and ground state.", "At its size, the gap in r²SCAN is typically 20 to 40% too narrow, by our tests, and can be under half the real one."]}, "run_times": {"this_property": ["Drawing of randomly displaced supercells: 2 s on 4 vCPUs (Intel Xeon).", "r²SCAN single point, 58 runs: from 14 s (78 atoms, 5 k-points) to 88 s (130 atoms, 12 k-points) on 16 vCPUs (AMD EPYC), summing to 32 min.", "r²SCAN DFPT permittivity and Born charges with their ground state (26 atoms, 60 k-points, 144-point k-mesh for the density and further k-points of its own for the field's response): 4.7 min on 16 vCPUs (AMD EPYC).", "phono3py and FourPhonon, phonon Boltzmann transport with three-phonon scattering and randomly sampled four-phonon processes, after a fit of force constants to given forces (26 atoms, 225 three-phonon q-points): 3.9 min on 16 vCPUs (AMD EPYC).", "Together these used 11 vCPU-hours."]}}